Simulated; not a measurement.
{"formula": "Ni5Pt6Ga", "space_group": "Immm", "property": "magnetocrystalline anisotropy and orbital moments", "method": {"name": "r²SCAN with spin–orbit coupling, in the projected form, by second variation, summed by tetrahedra", "program": "dft", "known_error": "On 20 ferromagnetic metals in our tests, given their measured structures and orders, it had the measured easy direction for 16 and the anisotropy constant within a factor of two for 10, but another order can reverse its sign. r²SCAN has no unique form for spins that can tilt. On 60 random magnets with small cells, in the DFT code but with smearing, older PAW data and coarser k-meshes, the spin–orbit part in its multicollinear form, which we trust less, differed from the projected form's by a median of 21%, and had the other sign for 6. In the projected form, second variation came within 10% of self-consistent runs for 56 of the 58 of those that had both."}, "notes": ["The anisotropy field is 2K/M, the magnetic hardness is √(K/μ₀M²), and the bound on the energy product is for a coercivity as large as that field.", "With so heavy an element, second variation can be a third off a self-consistent result.", "The anisotropy is for 0 K, and includes the dipolar energy. We haven't tested the orbital moments against measurements.", "An element's sites are numbered as they come in the structure.", "The remaining notes are on the crystal's structure and ground state.", "r²SCAN can give a metal moments that are too large, or that the real one lacks, and can choose the wrong order."], "structure": {"cell": {"a": 3.879, "b": 7.114, "c": 11.605}, "sites": [["Ni", "2a", 0, 0, 0], ["Ni", "4i", 0, 0, 0.3307], ["Ni", "4j", 0.5, 0, 0.1666], ["Pt", "4h", 0, 0.2529, 0.5], ["Pt", "8l", 0, 0.2494, 0.1675], ["Ga", "2d", 0.5, 0, 0.5]], "relaxed_in": "r²SCAN", "starting_structure": "a calculated one from the Alexandria database"}, "values": {"anisotropy_constant_MJ_per_m3": 1.99, "anisotropy_energy_meV_per_magnetic_atom": 0.4, "easy_axis": "a", "hard_axis": "b", "direction_is_clear_of_the_k_point_error": true, "anisotropy_field_T": 11, "magnetic_hardness_parameter": 3.54, "bound_on_the_energy_product_kJ_per_m3": 40, "spin_magnetisation_T": 0.45, "orbital_moments_μB": {"spins along a": {"Ni1": 0.014, "Ni2": 0.016, "Ni3": 0.021, "Pt1": 0.08, "Pt2": 0.082, "Ga": -0.004}, "spins along c": {"Ni1": 0.033, "Ni2": 0.007, "Ni3": 0.026, "Pt1": 0.063, "Pt2": 0.092, "Ga": -0.004}}}, "ground_state": {"method": "r²SCAN", "program": "dft", "energy_above_hull_meV_per_atom": 7, "magnetic_order": "ferromagnetic"}, "notes_on_the_results": {"notes": ["Spin–orbit coupling is added to the collinear state by second variation. In r²SCAN the spin moments within atomic spheres are Ni1 1.05, Ni2 0.95, Ni3 0.93, Pt1 0.28, Pt2 0.30 μB.", "The easiest direction is a. Spins along c cost 0.398 meV per magnetic atom more, and along b, the hardest, 0.754. The barrier between the first two is K = 1.99 MJ/m³, to within about 0.26 from the k-points and how they are summed.", "In meV per magnetic atom, the energy along c less that along a is made of +0.294 from spin–orbit coupling in second variation with smearing, +0.104 from removing the smearing and +0.000 from the dipolar fields between the atoms (without a sample's shape). Half the change in each element's spin–orbit energy is Ni +0.009, Pt +0.233, Ga −0.002. That splits what two elements cause together equally between them, and would add up to the first part if second order were exact.", "Orbital moments are means over a site's atoms, projected on orthogonalised (Löwdin) atomic orbitals, in second variation, and positive where parallel to the atom's spin.", "The dipolar part is summed over the spin density of the run without spin–orbit coupling. It leaves out each atom's field on itself, taking an atom to be all the points that lie nearest to it.", "In its projected form, r²SCAN sees the spin density only along the direction that is being tested, so a tilt of the spins away from that direction has no exchange field.", "By the DFT code's own check, the state without spin–orbit coupling may be unstable. No lower one was sought, and it could have another anisotropy.", "The finest k-mesh has 9,720 points. The directions' energies are summed on it by tetrahedra, which have no smearing but converge more slowly with the k-mesh. The density, the spin and orbital moments and the elements' shares have a Gaussian smearing of 0.1 eV. The PAW data and the cutoff, of 627 eV, are the defaults of the DFT code."]}, "run_times": {"this_property": ["r²SCAN single point (12 atoms, 360 k-points, spin-polarised): 52 s on 8 vCPUs (Intel Xeon).", "NumPy and SciPy, dipolar sum over the spin density: 5 s on 8 vCPUs (Intel Xeon).", "r²SCAN single point with force-theorem magnetic anisotropy, continued from the converged state, 2 runs (12 atoms, 360 k-points, spin-polarised): 5.8 min (2,880-point k-mesh for the non-self-consistent bands) and 14 min (9,720-point k-mesh for the non-self-consistent bands) on 8 vCPUs (Intel Xeon).", "Together these used 2.8 vCPU-hours."]}}